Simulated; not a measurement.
{"formula": "BaFeF4", "space_group": "Cmc2_1", "property": "surface energy and band edges", "of": {"face": "(0 2 1)", "terminations": ["FeF, with F at 0.43 Å beneath it as cut", "FeF2, with F at 0.42 Å beneath it as cut"]}, "method": {"name": "r²SCAN+U (U = 2.5 eV on Fe) on a slab", "program": "dft"}, "notes": ["The cut breaks 9.9 Ba–F (2.63 to 3.24 Å) and 7.4 Fe–F (2.02 to 2.17 Å) bonds per nm², for the two new faces together.", "The slab's two sides differ, so its energy and stress are their means, and any pair of numbers is in the order of the terminations.", "With a U, the d or f electrons at a face may have several states, and no other was sought.", "The slab is bare and stoichiometric. A learned potential (PET-OMat) chose its cut.", "The remaining notes are on the crystal's structure and ground state.", "In our tests on five chlorides and bromides, the gap in r²SCAN with a U was up to 1.5 eV too narrow. We have tested no fluoride, whose gap may be several eV too narrow.", "r²SCAN+U can choose the wrong magnetic order, or give one to a crystal that really has none."], "caution": "Some of these results are doubtful; see the notes after them.", "structure": {"cell": {"a": 4.292, "b": 14.912, "c": 5.719}, "sites": [["Ba", "4a", 0, 0.151, 0], ["Fe", "4a", 0, 0.4124, 0.0349], ["F", "4a", 0, 0.0829, 0.5388], ["F", "4a", 0, 0.3021, 0.2385], ["F", "4a", 0, 0.3248, 0.7626], ["F", "4a", 0, 0.4677, 0.3866]], "relaxed_in": "r²SCAN+U (U = 2.5 eV on Fe)", "starting_structure": "a measured one from the Crystallography Open Database", "slab": {"atoms": 120, "thickness_A": 22.7, "surface_cell": {"a": 8.58, "b": 9.64, "gamma": 102.9}}}, "values": {"mean_surface_energy_J_per_m2": null, "ionisation_energy_eV": null, "electron_affinity_eV": null}, "ground_state": {"method": "r²SCAN+U", "program": "dft", "energy_above_hull_meV_per_atom": 0, "magnetic_order": "antiferromagnetic"}, "notes_on_the_results": {"notes": ["As cut, the slab has an electric field inside, from a polar cut or from charge that passes between its sides, and it wasn't relaxed. Another termination of this face needn't have one. Such a field tilts a slab's levels, and makes its energy depend on its thickness. So its figures are unreliable, and none is given as a value."], "on_the_method": {"known_error": "None applies, since it gives no value."}}, "run_times": {"this_property": ["The learned potential PET-OMat, first guess at the structure, which DFT may not use (24 atoms): 10 s on 4 vCPUs (AMD EPYC).", "The learned potential PET-OMat, screening and relaxations of candidate slabs, 6 runs: from 10 s (at most 96 atoms) to 5.4 min (at most 96 atoms, 11 faces) on 16 vCPUs, summing to 13 min.", "r²SCAN+U relaxation in a fixed cell, 9 runs (spin-polarised): from 42 s (24 atoms, 36 k-points, 5 steps) to 10 min (120 atoms, 3 k-points, cell with vacuum, 9 steps) on 16 vCPUs (AMD EPYC), summing to 35 min.", "r²SCAN+U relaxation in a fixed cell (192 atoms, 3 k-points, spin-polarised, cell with vacuum, 6 steps): 7.4 min on 32 vCPUs (AMD EPYC).", "r²SCAN+U single point, 16 runs (spin-polarised): from 19 s (24 atoms, 36 k-points) to 11 min (120 atoms, 9 k-points, cell with vacuum) on 16 vCPUs (AMD EPYC), summing to 38 min.", "r²SCAN+U single point (120 atoms, 42 k-points, spin-polarised, cell with vacuum): 30 min on 32 vCPUs (Intel Xeon).", "r²SCAN+U single point with band energies, 3 runs (spin-polarised, cell with vacuum): from 4.5 min (72 atoms, 12 k-points, bands at 29 k-points) to 21 min (192 atoms, 4 k-points, bands at 14 k-points) on 16 vCPUs (AMD EPYC), summing to 31 min.", "r²SCAN+U single point with band energies, 2 runs (24 atoms, bands at 1 k-point, spin-polarised): 36 s (18 k-points) and 49 s (24 k-points) on 4 vCPUs (AMD EPYC).", "HSE06 single point with band energies (24 atoms, 18 k-points, bands at 1 k-point, spin-polarised): 2.8 min on 16 vCPUs (AMD EPYC).", "HSE06 single point, 2 runs (48 atoms, 6 k-points, spin-polarised, cell with vacuum): 68 to 93 min each on 16 vCPUs (AMD EPYC).", "r²SCAN+U relaxation in a fixed cell, with its SCF unconverged, 2 runs (192 atoms, 3 k-points, spin-polarised, cell with vacuum): 98 min to 2.1 h each on 32 vCPUs (AMD EPYC).", "r²SCAN+U relaxation in a fixed cell, out of memory (192 atoms, 3 k-points, spin-polarised, cell with vacuum): 25 s on 32 vCPUs (AMD EPYC).", "HSE06 single point, with its SCF unconverged, 2 runs (120 atoms, 3 k-points, spin-polarised, cell with vacuum): 62 min to 2.4 h each on 32 vCPUs (Intel Xeon).", "Together these used 323 vCPU-hours.", "These runs were for 5 cuts of its faces together."]}}